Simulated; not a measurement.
{"formula": "TbIr2Si2", "space_group": "P4/nmm", "property": "plasma frequency and Fermi velocity", "method": {"name": "r²SCAN", "program": "Our DFT code and BoltzTraP2 26.3.1", "known_error": "In our tests on 28 metals, its plasma frequencies missed the measured ones by 13% in the median and were mostly too high, most of all in the magnets Fe and FeSn, at 1.7 and 2.6 times the measured."}, "notes": ["BoltzTraP2 interpolated the bands from 135 irreducible k-points. The sums over the Fermi surface are at 300 K, without spin–orbit coupling. The plasma frequency is Drude's, unscreened. All electrons are taken to have one mean free path λ, which isn't calculated. Correlations that make electrons heavier are left out.", "The remaining notes are on the crystal's structure and ground state.", "Tb is calculated as trivalent, with its 4f electrons held in the core, so their moment and levels are left out. Its PAW file is pslibrary's, regenerated with an added f projector that was set by agreement with VASP.", "The ground state's values with spin–orbit coupling are our DFT code's without it, plus the changes that VASP finds in r²SCAN, since our DFT code can't add it with our PAW files that hold 4f electrons in the core."], "structure": {"origin_choice": 2, "cell": {"a": 4.114, "c": 9.802}, "sites": [["Tb", "2c", 0.25, 0.25, 0.2543], ["Ir", "2a", 0.75, 0.25, 0], ["Ir", "2c", 0.25, 0.25, 0.6286], ["Si", "2b", 0.75, 0.25, 0.5], ["Si", "2c", 0.25, 0.25, 0.8696]], "relaxed_in": "r²SCAN", "starting_structure": "a calculated one from the Open Quantum Materials Database"}, "values": {"plasma_frequency_eV": 4.11, "rms_fermi_velocity_1e5_m_per_s": 4.96, "resistivity_times_mean_free_path_1e-16_ohm_m2": 15.6, "lowest_plasma_frequency_eV": 2.32, "highest_plasma_frequency_eV": 4.76, "resistivity_times_mean_free_path_along_best_axis_1e-16_ohm_m2": 12.0, "resistivity_times_mean_free_path_along_worst_axis_1e-16_ohm_m2": 39.3}, "ground_state": {"method": "r²SCAN", "program": "our DFT code", "energy_above_hull_meV_per_atom": 29, "magnetic_order_without_4f_moments": "none"}, "notes_on_the_results": {"notes": ["The plasma frequency is 4.76 eV in the ab plane and 2.32 along c, with a root mean square of 4.11. On their own k-mesh, these sums have 0.44 states per eV and atom at the Fermi level.", "The resistivity times λ is 12.0 × 10⁻¹⁶ Ω m² in the ab plane and 39.3 along c, with a harmonic mean of 15.6.", "The remaining notes are on the crystal's structure and ground state.", "The crystal lies 29 meV per atom above another structure of this formula, a measured one (COD 1538571) in space group I4/mmm."]}, "run_times": {"this_property": ["Our DFT code, r²SCAN single point with band energies (10 atoms, 256 k-points, bands at 56 k-points): 16 s on 4 vCPUs (AMD EPYC).", "Our DFT code, r²SCAN single point with band energies, 2 runs (10 atoms, 256 k-points): 8 s (bands at 135 k-points) and 12 s (bands at 320 k-points) on 16 vCPUs.", "BoltzTraP2, band interpolation and Boltzmann transport, 2 runs (10 atoms, 7 bands): 4 s (56 irreducible k-points) and 4 s (135 irreducible k-points) on 4 vCPUs (AMD EPYC).", "Together these used 6.9 vCPU-minutes."]}}